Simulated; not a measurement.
{"formula": "C12H28BrN", "space_group": "I-4", "property": "Bader charges", "method": {"name": "r²SCAN+rVV10, with Bader's analysis of the density", "program": "our DFT code", "known_error": "In our tests on over 100 crystals, our DFT code's and VASP's mean charges of an element differed by 0.01 e in the median, and by about 0.3 e at most, in perchlorates, where our DFT code's match a calculation with all the electrons."}, "notes": ["Sites are numbered by element in the order of the structure's list, and are given only where an element's atoms differ by 0.05 e or more.", "A Bader charge is not an oxidation state: in a salt it's usually smaller, and in an alloy it also counts how the atoms share the space.", "Our own script averages the atoms' charges, and gives any maximum of the density on a bond between two like atoms of a non-metal or metalloid to those atoms.", "The remaining notes are on the crystal's structure and ground state.", "In a crystal of molecules, the gap in r²SCAN+rVV10 was typically 35 to 45% narrower than by G₀W₀ in our tests."], "structure": {"cell": {"a": 8.095, "c": 10.469}, "sites": [["C", "8g", 0.0911, 0.1185, 0.9131], ["C", "8g", 0.1329, 0.7597, 0.621], ["C", "8g", 0.2041, 0.2413, 0.9785], ["H", "8g", -0.0048, 0.1821, 0.8593], ["H", "8g", 0.0448, 0.8475, 0.5806], ["H", "8g", 0.0437, 0.8375, 0.1539], ["H", "8g", 0.0624, 0.6544, 0.6576], ["H", "8g", 0.1427, 0.3048, 0.0578], ["H", "8g", 0.1801, 0.1964, 0.2995], ["H", "8g", 0.1776, 0.6871, 0.9843], ["N", "2a", 0, 0, 0], ["Br", "2c", 0, 0.5, 0.25]], "relaxed_in": "r²SCAN+rVV10", "starting_structure": "a measured one from the Crystallography Open Database"}, "values": {"mean_charges_e": {"C": 0.08, "H": 0.03, "N": -1.0, "Br": -0.77}, "charges_of_unlike_sites_e": {"C1": 0.24, "C2": -0.02, "C3": 0.01, "H1": 0.04, "H2": 0.01, "H3": 0.07, "H4": -0.02, "H5": 0.05, "H6": 0.03, "H7": 0.01}, "mean_basin_volumes_Å3": {"C": 8.7, "H": 6.5, "N": 7.2, "Br": 42.2}}, "ground_state": {"method": "r²SCAN+rVV10", "program": "our DFT code", "energy_above_hull_meV_per_atom": 76, "magnetic_order": "none"}, "notes_on_the_results": {"notes": ["The remaining notes are on the crystal's structure and ground state.", "Its volume ends 5% smaller than in the measured structure from which it began. The calculation leaves out thermal and zero-point expansion."]}, "run_times": {"this_property": ["Our DFT code, r²SCAN+rVV10 single point with Bader charges (42 atoms, 5×5×5 k-mesh): 15 s on 16 vCPUs (AMD EPYC)."]}}